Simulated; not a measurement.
{"formula": "K2MgBe2Se4", "space_group": "C2/m", "property": "effective masses", "method": {"name": "r²SCAN without spin–orbit coupling or phonons, as the bare bands' conductivity masses, averaged over each edge's carriers at 300 K", "program": "The DFT code and BoltzTraP2 26.3.1", "known_error": "In our tests against HSE06 with spin–orbit coupling, r²SCAN's mean masses were 8% off for the electrons of 12 semiconductors and 13% off for the holes of nine, which were mostly too light."}, "notes": ["A carrier's mass is the harmonic mean over directions.", "The distance to the next band is the least at one k-point, among the states within 0.1 eV of the edge.", "Coordinates of k are in the reciprocal axes of the conventional cell.", "The remaining notes are on the crystal's structure and ground state.", "The gap in r²SCAN is typically 20 to 30% too narrow, by our tests."], "values": {"electron_mass_mₑ": 0.49, "electron_masses_by_direction_mₑ": {"along b": 0.29, "at 5° from a": 0.47, "at 5° from the normal to the ab plane": 1.6}, "electron_density_of_states_mass_mₑ": 0.83, "effective_density_of_conduction_states_at_300_K_per_cm3": 1.9e+19, "conduction_bottom_at": "zone-boundary point k = (0, 0, 0.5)", "distance_to_the_next_conduction_band_eV": 0.12, "hole_mass_mₑ": 0.84, "hole_masses_by_direction_mₑ": {"along b": 0.3, "at 3° from the normal to the bc plane": 7.6, "at 3° from c": 18}, "hole_density_of_states_mass_mₑ": 2.5, "effective_density_of_valence_states_at_300_K_per_cm3": 1e+20, "valence_top_at": "Γ", "distance_to_the_next_valence_band_eV": 0.07}, "structure": {"cell": {"a": 14.907, "b": 3.819, "c": 7.64, "beta": 109.24}, "sites": [["K", "4i", 0.125, 0, 0.5353], ["Mg", "2a", 0, 0, 0], ["Be", "4i", 0.3251, 0, 0.0233], ["Se", "4i", 0.208, 0, 0.1618], ["Se", "4i", 0.4704, 0, 0.2185]], "relaxed_in": "r²SCAN", "starting_structure": "a calculated one from the Alexandria database"}, "ground_state": {"method": "r²SCAN", "program": "dft", "energy_above_hull_meV_per_atom": 16, "magnetic_order": "none"}, "notes_on_the_results": {"notes": ["The conduction band comes within 0.02 eV of its bottom at Γ too."]}, "run_times": {"this_property": ["r²SCAN single point with band energies (9 atoms, 48 k-points, bands at 86 k-points): 16 s on 4 vCPUs (Intel Xeon).", "r²SCAN single point with band energies, 4 runs (9 atoms, 48 k-points): from 5 s (bands at 253 k-points) to 17 s (bands at 290 k-points) on 16 vCPUs (Intel Xeon), summing to 46 s.", "BoltzTraP2, band interpolation and Boltzmann transport (9 atoms, 5 bands, 601 irreducible k-points): 5 s on 4 vCPUs (AMD EPYC).", "Together these used 14 vCPU-minutes."]}}